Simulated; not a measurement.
{"formula": "Cd2Sn2SbAs3", "space_group": "C2", "property": "phonon spectrum", "method": {"name": "harmonic phonons by finite displacements in r²SCAN+rVV10", "program": "The DFT code for the forces and phonopy 4.13 for the dynamical matrices, with our own scripts for the force constants, their interpolation and the sums", "known_error": "In our tests on crystals that r²SCAN makes metals without moments, the entropy at 298 K was typically 2% from the measured one and at worst 13% too low (13 crystals), the highest optical frequency at Γ, without any longitudinal shift, typically 4% and at worst 14% (14), and the zone's boundary wasn't tested. Those tests had phonopy's usual interpolation, and not this one, which hasn't been tested against measurement. It's least sure for the softest sound waves, which it can make too stiff or too soft, and so for the displacements, above all in layers, chains or molecules."}, "notes": ["The force constants are from frozen waves at 6 distinct wavevectors, on a superlattice that is at least 12 Å across.", "The electrons are smeared by 0.15 eV, which weakens any anomaly that comes from the Fermi surface.", "The sums over the modes are given whether or not the crystal survives to each temperature, and leave out anharmonicity, thermal expansion and the electrons' part.", "The k-points can move a metal's low modes far: in our tests a denser mesh raised one by half in one metal, and made a large imaginary one real in another.", "An instability that the Fermi surface causes between the calculated wavevectors could be missed, as could a weak one to a uniform strain.", "The Debye temperature is that of a Debye spectrum with the same mean frequency, and can lie far from the usual one, which rests on the sound waves.", "Wavevectors q are in the reciprocal axes of the conventional cell.", "The values leave out spin–orbit coupling."], "caution": "Some of these results are doubtful; see the notes after them.", "structure": {"cell": {"a": 13.642, "b": 6.202, "c": 6.239, "beta": 116.67}, "sites": [["Cd", "4c", 0.1316, 0, 0.8689], ["Sn", "4c", 0.1278, 0.4765, 0.3875], ["Sb", "2a", 0, 0.7406, 0], ["As", "2b", 0, 0.2362, 0.5], ["As", "4c", 0.2498, 0.7349, 0.7432]], "relaxed_in": "r²SCAN+rVV10", "starting_structure": "a calculated one from the Open Quantum Materials Database"}, "values": {"has_imaginary_modes": false, "highest_frequency_cm-1": 227, "optical_frequencies_at_gamma_cm-1": [38, 39, 57, 61, 69, 71, 132, 132, 155, 156, 165, 170, 182, 188, 197, 199, 208, 211, 217, 219, 226], "frequencies_at_zone_boundary_cm-1": {"q = (1/2, 1/2, 1/2)": [34, 35, 37, 38, 43, 45, 63, 66, 113, 114, 134, 138, 159, 170, 178, 184, 190, 196, 203, 209, 214, 216, 221, 225], "q = (1, 0, 0)": [34, 36, 40, 45, 45, 47, 47, 50, 94, 97, 143, 147, 162, 174, 180, 187, 190, 198, 200, 211, 216, 217, 222, 226], "q = (1, 0, 1/2)": [38, 41, 46, 52, 53, 61, 64, 70, 96, 102, 124, 131, 158, 167, 175, 176, 194, 197, 204, 208, 219, 220, 222, 226], "q = (1/2, 1/2, 0)": [39, 41, 46, 51, 55, 58, 69, 70, 96, 100, 126, 130, 155, 169, 173, 186, 189, 196, 202, 206, 220, 222, 223, 225], "q = (0, 0, 1/2)": [41, 41, 46, 48, 54, 59, 68, 71, 98, 98, 127, 129, 160, 166, 174, 183, 194, 198, 200, 206, 217, 220, 223, 227]}, "dispersion_cm-1": {"(ζ, 0, 0)": {"ζ = 0": [0, 0, 0, 38, 39, 57, 61, 69, 71, 132, 133, 155, 156, 165, 170, 182, 188, 197, 199, 208, 211, 217, 219, 226], "ζ = 1/4*": [14, 14, 25, 38, 39, 55, 59, 66, 68, 134, 135, 148, 158, 165, 173, 184, 188, 198, 199, 208, 212, 217, 219, 226], "ζ = 1/2*": [26, 26, 39, 39, 47, 53, 55, 59, 61, 133, 139, 141, 160, 168, 176, 187, 188, 199, 200, 209, 213, 217, 219, 226], "ζ = 3/4*": [33, 35, 38, 40, 47, 49, 51, 54, 74, 115, 142, 145, 161, 172, 179, 187, 189, 198, 200, 210, 215, 217, 221, 226], "ζ = 1": [34, 36, 40, 45, 45, 47, 47, 50, 94, 97, 143, 147, 162, 174, 180, 187, 190, 198, 200, 211, 216, 217, 222, 226]}, "(0, ζ, 0)": {"ζ = 0": [0, 0, 0, 38, 39, 57, 61, 69, 71, 132, 133, 155, 156, 165, 170, 182, 188, 197, 199, 208, 211, 217, 219, 226], "ζ = 1/4*": [26, 28, 40, 44, 47, 55, 62, 69, 73, 125, 128, 149, 155, 167, 171, 183, 188, 198, 201, 204, 216, 218, 221, 226], "ζ = 1/2*": [39, 42, 42, 48, 55, 64, 66, 69, 92, 110, 117, 137, 153, 170, 172, 187, 188, 197, 204, 204, 220, 221, 223, 225], "ζ = 3/4*": [38, 41, 44, 46, 51, 51, 56, 58, 97, 102, 127, 142, 158, 174, 175, 190, 190, 196, 203, 208, 218, 220, 222, 224], "ζ = 1": [34, 36, 40, 45, 45, 47, 47, 50, 94, 97, 143, 147, 162, 174, 180, 187, 190, 198, 200, 211, 216, 217, 222, 226]}, "(0, 0, ζ)": {"ζ = 0": [0, 0, 0, 38, 39, 57, 61, 69, 71, 132, 133, 155, 156, 165, 170, 182, 188, 197, 199, 208, 211, 217, 219, 226], "ζ = 1/8*": [14, 16, 27, 40, 41, 54, 61, 68, 71, 131, 132, 150, 158, 166, 171, 180, 191, 197, 200, 207, 212, 218, 219, 226], "ζ = 1/4*": [26, 30, 42, 43, 52, 54, 61, 67, 72, 125, 130, 141, 159, 167, 174, 178, 193, 197, 201, 206, 214, 218, 221, 226], "ζ = 3/8*": [35, 40, 43, 47, 53, 60, 67, 71, 78, 114, 128, 132, 160, 167, 174, 181, 195, 197, 200, 206, 216, 219, 223, 227], "ζ = 1/2": [41, 41, 46, 48, 54, 59, 68, 71, 98, 98, 127, 129, 160, 166, 174, 183, 194, 198, 200, 206, 217, 220, 223, 227]}}, "density_of_states": {"bin_width_cm-1": 20, "percent_of_modes": [0, 9, 17, 8, 2, 4, 9, 5, 9, 12, 16, 9]}, "mean_frequency_cm-1": 134, "mean_frequency_by_element_cm-1": {"Cd": 98, "Sn": 131, "Sb": 123, "As": 165}, "debye_temperature_of_the_mean_frequency_K": 258, "widest_gap_cm-1": 0, "zero_point_energy_meV_per_atom": 25.0, "vibrational_free_energy_meV_per_atom": {"50 K": 24, "100 K": 17, "200 K": -9, "298 K": -46, "600 K": -204, "1000 K": -473}, "vibrational_entropy_J_per_K_mol_atoms": {"50 K": 7.5, "100 K": 17.3, "200 K": 31.6, "298 K": 40.9, "600 K": 58.0, "1000 K": 70.6}, "isochoric_heat_capacity_J_per_K_mol_atoms": {"50 K": 10.3, "100 K": 17.9, "200 K": 22.7, "298 K": 23.9, "600 K": 24.7, "1000 K": 24.8}, "isochoric_specific_heat_at_298_K_J_per_g_K": 0.236, "mean_on_site_force_constant_N_per_m": {"Cd": 85, "Sn": 154, "Sb": 135, "As": 139}, "rms_displacement_along_one_axis_at_298_K_Å": {"Cd": 0.14, "Sn": 0.11, "Sb": 0.116, "As": 0.114}, "rms_displacement_along_one_axis_at_0_K_Å": {"Cd": 0.048, "Sn": 0.04, "Sb": 0.041, "As": 0.044}, "rms_displacement_by_axis_at_298_K_Å": {"Cd": {"a": 0.141, "b": 0.14, "c": 0.139}, "Sn": {"a": 0.107, "b": 0.113, "c": 0.112}, "Sb": {"a": 0.123, "b": 0.113, "c": 0.115}, "As": {"a": 0.113, "b": 0.113, "c": 0.112}}}, "ground_state": {"method": "r²SCAN+rVV10", "program": "dft", "energy_above_hull_meV_per_atom": 11, "magnetic_order": "none"}, "notes_on_the_results": {"notes": ["For the interpolation, each force constant is shared among its pair's periodic images, with weights that fall as the seventh power of their distance, and the shares are then adjusted to meet Born and Huang's conditions of rotational invariance and zero stress. That leaves the modes at the superlattice's own wavevectors as they were calculated.", "The zone's boundary is listed only where a wave doubles the cell. The softest mode there has 48% of its kinetic energy on Cd, 24% on Sb, 16% on As and 13% on Sn. Cd moves furthest.", "The spectrum has no gap wider than 6 cm⁻¹.", "It's calculated as a metal, without LO–TO splitting, so if the real crystal has a gap, the top of each band of modes may be too low.", "The dispersion's lines are in the reciprocal axes of the conventional cell, and run from Γ up to the wave that doubles the primitive cell. A point with * is interpolated, which is least sure for the lowest branches, and can make a real mode imaginary, or an imaginary one real.", "The remaining notes are on the crystal's structure and ground state.", "The ground state's bands, in r²SCAN+rVV10, touch or overlap only slightly, and that functional can close a real gap."]}, "run_times": {"this_property": ["r²SCAN+rVV10 single point, 114 runs: from 22 s (8 atoms, 384 k-points) to 1.8 min (16 atoms, 192 k-points) on 16 vCPUs (AMD EPYC), summing to 99 min.", "phonopy, phonon spectrum and thermal properties from given force constants (8 atoms): 2 s on 4 vCPUs (AMD EPYC).", "phonopy, phonon spectrum and thermal properties from given force constants (8 atoms): 2 s on 1 vCPU (Intel Xeon).", "phonopy, phonon density of states from given force constants (8 atoms): 1 s on 1 vCPU (Intel Xeon).", "phonopy, phonon dispersion from given force constants (8 atoms): 1 s on 1 vCPU (Intel Xeon).", "Together these used 27 vCPU-hours."]}}